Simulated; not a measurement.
{"formula": "CaSiN2", "space_group": "Pbca", "property": "point defect", "of": {"defect": "La on Ca's site", "site": ["Ca", "8c", 0.1521, 0.2257, 0.1875]}, "method": {"name": "HSE06 supercell at one k-point, with the atoms held where r²SCAN left them after a search in PBEsol, and corrected for its size", "program": "VASP 6.6.1, with our DFT code for the band gap and the permittivities, and pydefect 0.10.1 for the correction", "known_error": "Twenty donors' levels were 0.13 eV from measured ones on average, but the eight deeper than 0.1 eV were 0.3 off and the worst 1.2."}, "notes": ["Charges from +1 to −1 were calculated, in a supercell of 128 atoms whose images lie 10.2 Å apart. There, at one mean-value k-point, away from Γ, VASP relaxed twelve defect structures with PBEsol, and then, with r²SCAN, the best at each charge that the defect held. A relaxation stops, often at its first step in the second functional, once it is predicted to gain under 4 meV more in the first or 8 meV in the second, and that gain is counted. One that runs out of steps may have up to 50 meV left. The size correction (after Kumagai and Oba) uses a static permittivity of 10.9 to 17.4 by axis. Of two sites it is on the one that is lowest at a charge of +1, by 0.20 eV in PBEsol. Its other charges were started only there, and on another site its levels may differ.", "VASP then ran HSE06 on four of the defect's structures and on the perfect cell, with the atoms held. Those are the states that were stable in r²SCAN or might become so, with any other spin that lay lowest in PBEsol but that neither of the two could hold, and the hybrid hasn't tested any other charge. The valence-band top is the perfect cell's highest level, moved by r²SCAN's step from its k-point to the true top, and the gap of 4.7 eV is HSE06's by our DFT code.", "Where La has a partly filled d or f shell, its levels are less sure, since its structures and spins come from semilocal functionals, and a hybrid too can misplace such a shell.", "Only the nearest neighbours are listed, so longer bonds may be left out.", "The remaining notes are on the crystal's structure and ground state.", "A real form can lie above another if it is made at high pressure or temperature. DFT can also misrank two forms, as r²SCAN puts rutile above anatase, and hcp Co above bcc.", "The gap in r²SCAN is typically 20 to 30% too narrow, by our tests."], "caution": "Some of these results are doubtful; see the notes after them.", "values": {"host_band_gap_eV": 4.75, "stable_charges": null, "transition_levels": [{"charges": "+1/0", "above_valence_band_eV": null, "below_conduction_band_eV": null}, {"charges": "0/-1", "above_valence_band_eV": null, "below_conduction_band_eV": null}]}, "structure": {"cell": {"a": 5.121, "b": 10.196, "c": 14.788}, "sites": [["Ca", "8c", 0.1521, 0.2257, 0.1875], ["Ca", "8c", 0.241, 0.509, 0.5651], ["Si", "8c", 0.1837, 0.23, 0.4373], ["Si", "8c", 0.2272, 0.5163, 0.812], ["N", "8c", 0.0949, 0.5232, 0.2156], ["N", "8c", 0.1486, 0.7231, 0.0354], ["N", "8c", 0.1953, 0.5732, 0.4091], ["N", "8c", 0.2234, 0.1799, 0.8382]], "relaxed_in": "r²SCAN", "starting_structure": "a measured one from the Crystallography Open Database"}, "ground_state": {"method": "r²SCAN", "program": "our DFT code", "energy_above_hull_meV_per_atom": 14, "magnetic_order": "none"}, "notes_on_the_results": {"notes": ["The study in r²SCAN has these doubts. At a charge of 0 the electron settles on La, whose empty 4f levels r²SCAN puts too low, so that charge's energy and levels aren't settled. The hybrid ran only on its structures, so a level beside a charge of 0 isn't settled here either.", "As the Fermi level rises through the gap, the defect's charge seems to go from +1 to 0, then −1. (+1/0) isn't settled, and came out 3.99 eV above the valence-band top and 0.75 eV below the conduction-band bottom. (0/−1) isn't settled, and came out 4.56 eV above the valence-band top and 0.19 eV below the conduction-band bottom.", "Counting from the valence-band top, the study from r²SCAN's energies, in the same gap, has (+1/0) at 3.72 eV. That study's energy at a charge of 0 isn't plain r²SCAN's, whose self-interaction tends to spread a carrier. The trapped electron's energy is taken from its orbital, as calculated in the same structure without that carrier. Not all of that study's levels are settled.", "At a charge of +1, it has 8 N at 2.51 to 2.94 Å, where Ca had 7 N at 2.43 to 3.10 Å. At a charge of 0, with one unpaired electron and 65% of the atoms' spin on one La, it has 8 N at 2.56 to 2.95 Å and 1 Si at 3.09 Å, where Ca had 6 N at 2.43 to 2.81 Å and 1 Si at 3.03 Å. At a charge of −1, it has 8 N at 2.66 to 3.01 Å, 3 Si at 3.07 to 3.24 Å and 3 Ca at 3.13 to 3.23 Å, where Ca had 7 N at 2.43 to 3.10 Å, 3 Ca at 3.03 to 3.16 Å and 3 Si at 3.03 to 3.27 Å.", "With self-interaction taken out, the study in r²SCAN traps an electron 1.03 eV from the conduction-band bottom, at a charge of 0. Methods can differ by half an eV or more on such a carrier, even on one structure.", "No starting structure put a second electron into the first one's distortion, so a state with two may lie lower than any here, which would deepen its level or add one.", "HSE06 often makes so wide a gap too narrow, by a few tenths of an eV or, in the widest, by over 2 eV, so levels may lie further from one edge or both than is given, and one just inside the true gap may be missed.", "The remaining notes are on the crystal's structure and ground state.", "The crystal lies 14 meV per atom above another structure of this formula, one from our own calculations in space group P2_12_12_1."]}, "run_times": {"this_property": ["Our DFT code, r²SCAN single point (64 atoms, 16 k-points): 15 s on 16 vCPUs (AMD EPYC).", "Our DFT code, HSE06 single point with band energies (64 atoms, 8 k-points, bands at 1 k-point): 3.4 min on 32 vCPUs (AMD EPYC).", "Our DFT code, r²SCAN single point with band energies (64 atoms, 30 k-points, bands at 4 k-points): 25 s on 16 vCPUs (AMD EPYC).", "Our DFT code, r²SCAN DFPT Γ-point phonons, permittivity and Born charges with their ground state (64 atoms, 16 k-points, further k-points of its own for the field's response): 5.7 min on 16 vCPUs (AMD EPYC).", "pydefect, finite-size charge corrections, 19 runs: 2 to 9 s each on 4 vCPUs (AMD EPYC), summing to 81 s.", "Its runs, timed or not, include those on the perfect crystal, and the semilocal search for the defect's structures."]}}